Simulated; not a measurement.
{"formula": "K4(Se2)(SeH)2", "space_group": "C2/m", "property": "band gap", "method": {"name": "HSE06, without phonons or spin–orbit coupling, but for the values that name the coupling", "program": "dft", "known_error": "In our tests on 150 semiconductors to which it gave 1 to 4 eV, HSE06 missed the measured gap by 0.3 eV on average, and was up to about 1 eV too narrow in ionic ones."}, "notes": ["HSE06's band edges were sought on its k-mesh, at points where the ground state's bands lie at or near their edges, and where its own levels pointed to a narrower gap. So a place that symmetry doesn't fix is usually taken from those bands, and is only rough.", "Coordinates of k are in the reciprocal axes of the conventional cell."], "structure": {"cell": {"a": 11.316, "b": 4.781, "c": 11.101, "beta": 111.41}, "sites": [["K", "4i", 0.0842, 0, 0.3946], ["K", "4i", 0.3248, 0, 0.8769], ["H", "4i", 0.3113, 0, 0.2177], ["Se", "4i", 0.0441, 0, 0.9168], ["Se", "4i", 0.3638, 0, 0.3602]], "relaxed_in": "r²SCAN+rVV10", "starting_structure": "a calculated one from the Alexandria database"}, "values": {"band_gap_eV": 2.34, "gap_type": "indirect", "valence_top_at": "zone-boundary point k = (1, 0, 0)", "conduction_bottom_at": "near k = (0.23, 0, −0.41)", "least_direct_gap_eV": 2.54, "least_direct_gap_at": "near k = (0.31, 0, −0.37)", "band_gap_with_spin_orbit_eV": 2.31}, "ground_state": {"method": "r²SCAN+rVV10", "program": "dft", "energy_above_hull_meV_per_atom": 35, "band_gap_eV": 1.71, "magnetic_order": "none"}, "notes_on_the_results": {"notes": ["The gap with spin–orbit coupling is HSE06's, less the 0.03 eV that the coupling takes from the gap in r²SCAN on this structure."]}, "run_times": {"this_property": ["HSE06 single point with band energies (10 atoms, 40 k-points, bands at 6 k-points): 19 s on 16 vCPUs (Intel Xeon).", "r²SCAN single point, 2 runs (10 atoms): 7 s (40 k-points) and 21 s (128 k-points) on 4 vCPUs (Intel Xeon).", "r²SCAN single point with band energies (10 atoms, 40 k-points, bands at 87 k-points): 7 s on 16 vCPUs (Intel Xeon).", "r²SCAN single point with band energies, 2 runs (10 atoms, 40 k-points): 12 s (bands at 35 k-points) and 15 s (bands at 22 k-points) on 4 vCPUs (Intel Xeon).", "r²SCAN+SOC single point with band energies (10 atoms, 40 k-points, with a search for the band edges over many further k-points): 23 s on 16 vCPUs (Intel Xeon).", "Together these used 17 vCPU-minutes.", "Of these, the runs added for a study of the band edges with spin–orbit coupling (methods run: r²SCAN, r²SCAN+SOC) used 12 vCPU-minutes.", "A calculation may also rest on runs that weren't added for it."]}}